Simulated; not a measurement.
{"step": "Rh(EtCp)(chd)* → Rh(EtCp)* + chd*", "covered_by": "H*, 16 in the cell, or 10.2 a nm²", "abbreviations": {"EtCp": "ethylcyclopentadienyl, C7H9", "chd": "1,3-cyclohexadiene, C6H8"}, "face": "Rh(111)", "about": "Part of a network of reactions for the thermal atomic layer deposition of Rh on itself. The slab was cut from the crystal at rev-vdW-DF2's lattice (a = 3.811 Å), and is 6.6 Å thick, with its lowest 50% of atoms held. In rev-vdW-DF2's tests of this slab with Cl, CO and an adatom, a finer k-mesh than the energies' moved an energy of adsorption by up to 0.01 eV (0.6%), a wider cell (where the site was the same) by 0.04 eV (2.1%), and more held layers by 0.06 eV (3.0%), where the percentages are of those energies' mean size. The clean slab has no moment in rev-vdW-DF2, but r²SCAN+rVV10 has a magnetic state that is 3 meV an atom lower, which isn't used.", "method": "Plane-wave PAW DFT in our DFT code. rev-vdW-DF2 made the structures and vibrations, from starts that learned potentials proposed, and r²SCAN+rVV10, optB88-vdW and RPBE are single points on those structures. optB88-vdW is close kin to rev-vdW-DF2, so their agreement shows little. RPBE has no dispersion, so it binds large fragments too weakly, to the slab and to each other. A star marks what is adsorbed. Energies are electronic, with no zero-point energy unless they say so. PET-MAD ran with D3 dispersion. The slab is Rh100, with its lowest 50 atoms held, in a cell of 1.57 nm² by 27.5 Å, with a dipole correction. Its k-mesh is 2×2 shifted for structures and 3×3 for energies, which are extrapolated from a Gaussian smearing of 0.2 eV. Each energy had a search for lower electronic states. rev-vdW-DF2's also tested for a magnet, and the other methods have spin only where it found one. In a bond or a structure the slab's atoms are marked (s) and the layer's (l), and z is from the slab's highest atom under the layer alone. Atoms count as bonded within 1.22 times the sum of their covalent radii plus 0.1 Å, and hollows of different stacking aren't told apart. Wavenumbers are with the slab held still, so by the reduced mass the stretch of a bond to one of its atoms is too low, by up to about half where that atom is much the lighter. The layer is held still too, so the stretch of a heavy atom's bond to one of its light atoms can be several times too low. The layer's copies are spectators, and whatever the equation names is added to them. Every structure has that same count, which stay whole on the slab but are arranged anew, and its energy is taken against the layer alone, as its own search arranged it, which needn't be the lowest way. What is added can squeeze the spectators into the rest of a small cell, which can cost more than on a wide face at this coverage. Only a metal atom that is added, bare or in a complex, may bond to spectators, and not if one of its ligands is their like. Any other bond to one counts as another species, and so as another step. Whether such a layer would form, or last at a process's temperature, isn't tested here. Each reactant and product is at its lowest found, in a cell of its own with the whole layer. But Rh(EtCp)(chd)* was sought by landing the free molecule, so a lower form may lie behind a barrier. A path may pass through such a form, and the values still count from the given one.", "the_layer_alone_in_rev-vdW-DF2": {"copies_by_their_bonds": {"H to 3 Rh": 16}}, "search": "The learned potential PET-MAD began 64 scans, tried tops in 96 further arrangements of the spectators, and refined the lowest. DFT tried 1 of its lowest paths, and a lower one may exist. Moves between sites, of the spectators too, are taken to be faster than the step.", "known_errors": ["Against 15 barriers of small molecules on Ru, Rh, Ir and NiAl, derived from measurements (three are those of functionals that match molecular beams, one of them RPBE), the mean absolute error was 0.41 eV (46% of the mean size) in rev-vdW-DF2, 0.50 (55%) in r²SCAN+rVV10, 0.35 (39%) in optB88-vdW and 0.16 (18%) in RPBE. On average rev-vdW-DF2 put the 7 from the gas 0.56 eV (77%) too low, the 5 splittings on the surface 0.29 eV (31%) too low and the 3 recombinations 0.28 eV (22%) too high. In rev-vdW-DF2, 29 differences between them of over 0.2 eV (0.87 on average) were 58% off, and 86% had the right sign. So rev-vdW-DF2 missed our pass mark (0.2 eV and 25%, with differences under 50% off and 85% right in sign). RPBE met it. Trends between faces are barely tested. No measured case had a halogen, a precursor or a large ligand, or was on Mo or a silicide.", "In all 26 whole reactions that were checked against tabulated enthalpies (of metal halides, carbonyls and RuO₄), all four methods put the way from the gaseous precursor to the film too far uphill, by a mean 1.6 to 1.9 eV a molecule (47% to 57% of the mean size). Their spread doesn't show this error, and how it's shared among the steps is unknown.", "That check is of clean faces. Among spectators only two values were checked, water's binding among O on Ru and CO's barrier to burning among O on Rh (with 0.44 of a layer, against the measured 0.5), and the mean absolute error was 0.18 eV (20% of the mean size) in rev-vdW-DF2, 0.33 (37%) in r²SCAN+rVV10, 0.18 (21%) in optB88-vdW and 0.27 (30%) in RPBE. These are too few for a pass.", "A lower arrangement may exist. A fragment that is no step's reactant has seldom had such a start.", "Of 161 random states and tops on covered faces, a search twice as long from another seed found one lower by over 0.1 eV for 29 (18%), by 1.12 eV at most, and only a higher one for 25. It found one for 1 of the 2 that had none.", "In 14 random cases with no spin in the narrower cells, VASP's r²SCAN+rVV10 gave the saddles' heights over their two ends within 0.008 eV of this program's on average (1.0% of their mean size), and 0.04 eV at worst."], "outcome": "The top is a saddle that was converged on DFT's forces, with a negative curvature along its mode. DFT relaxations from its two sides gave the structures before and after it. Those could stop at 0.05 eV/Å, so either may be a shelf and no true minimum. It's the highest point of a path of several stages, not all of which DFT followed.", "top_above_the_reactants_eV": {"covered": {"r²SCAN+rVV10": 2.11, "optB88-vdW": 2.27, "RPBE": 3.67}}, "top_above_the_free_molecule_eV": {"covered": {"r²SCAN+rVV10": 0.47, "optB88-vdW": 0.9, "RPBE": 4.15, "signs": "agree"}}, "rates": {"about": "By transition-state theory, at kT/h over the highest in free energy of the top and the two sides, with no tunnelling, diffusion or count of equivalent paths. Where two fragments meet, a constant is per site, and is to be multiplied by both coverages. The adsorbate's atoms vibrate harmonically on a rigid slab, with imaginary modes and those under 50 cm⁻¹ raised to that, which understates the entropy of what is loosely bound. They leave out the layer's own vibrations and the entropy of its arrangements. The products apart have no energy here, so no rise to them is counted.", "°C": [200, 300, 400], "forward": {"rev-vdW-DF2_zero_point_change_to_the_top_eV": -0.11, "rev-vdW-DF2_prefactor_over_the_top_at_300_°C_per_s": "3.4e+10", "log10_rate_constant_per_s": {"rev-vdW-DF2": [-12.0, -8.1, -5.3], "r²SCAN+rVV10": [-10.7, -7.0, -4.4], "optB88-vdW": [-12.4, -8.5, -5.6], "RPBE": [-27.3, -20.8, -16.1], "range": [16.6, 13.8, 11.7], "range_without_RPBE": [1.7, 1.5, 1.2]}}, "from_the_gas": {"about": "Of an ideal gas that is trapped at every collision, and then either leaves or takes this step, on 15 sites a nm². It assumes a free way to where the path begins, which may be a ready hole in the layer, so the real chance may be orders of magnitude lower.", "collisions_per_site_and_s_at_10_Pa": [4900.0, 4400.0, 4100.0], "log10_chance_per_collision_if_the_way_in_is_free": {"rev-vdW-DF2": [-16.2, -14.5, -13.3], "r²SCAN+rVV10": [-11.0, -10.3, -9.7], "optB88-vdW": [-15.6, -14.0, -12.9], "RPBE": [-50.2, -42.7, -37.3], "range": [39.2, 32.4, 27.6], "range_without_RPBE": [5.2, 4.2, 3.6]}}}, "in_rev-vdW-DF2": {"apart": {"Rh(EtCp)(chd)*": "C to 1 Rh (×2)"}, "along_the_path": {"before": {"eV_against_the_top_on_the_structures_mesh": -0.32, "parting_Rh1–C30_Å": 2.04, "bonded": "C to 1 Rh (×8); H to 1 Rh"}, "top": {"eV_against_the_top_on_the_structures_mesh": 0.0, "parting_Rh1–C30_Å": 2.73, "bonded": "C to 1 Rh (×9); H to 1 Rh"}, "after": {"eV_against_the_top_on_the_structures_mesh": -0.25, "parting_Rh1–C30_Å": 3.85, "bonded": "C to 1 Rh (×7)"}}, "at_the_top": {"bonds_to_the_slab_Å": {"C9–Rh(s)": [2.21], "C10–Rh(s)": [2.41], "H11–Rh(s)": [1.93], "C12–Rh(s)": [2.25], "C14–Rh(s)": [2.18], "C16–Rh(s)": [2.19], "C18–Rh(s)": [2.22], "C20–Rh(s)": [2.16], "C22–Rh(s)": [2.14], "C30–Rh(s)": [2.22]}, "own_bonds_Å": {"C2–C6": 1.52, "C6–C9": 1.51, "Rh1–C10": 2.02, "C9–C10": 1.5, "C10–H11": 1.15, "Rh1–C12": 2.5, "C10–C12": 1.47, "C12–C14": 1.44, "C9–C16": 1.44, "C14–C16": 1.47, "C18–C20": 1.46, "C20–C22": 1.48, "C22–C24": 1.52, "C24–C27": 1.53, "C18–C30": 1.42, "C27–C30": 1.51, "Rh1–H31": 1.98}, "bader_charge_e": -0.15, "bader_charges_e": {"Rh1": 0.15, "C2": 0.02, "C6": 0.06, "C9": -0.06, "C10": -0.14, "C12": -0.12, "C14": -0.07, "C16": -0.09, "C18": -0.08, "C20": -0.07, "C22": -0.07, "C24": 0.05, "C27": 0.04, "C30": -0.11}, "work_function_eV": {"the_layer_alone": 5.46, "with_it": 4.15}, "moment_of_the_cell_μB": 0.66, "wavenumbers_cm-1": "59i 34 84 90 105 115 129 138 153 175 179 210 235 246 258 284 296 325 357 405 420 426 515 532 537 571 574 623 695 734 750 761 777 807 810 832 835 846 868 883 891 901 913 925 967 969 975 993 1020 1035 1049 1057 1068 1090 1112 1152 1168 1190 1204 1223 1247 1278 1292 1306 1311 1321 1327 1334 1354 1375 1388 1409 1418 1419 1424 1437 2429 2733 2828 2848 2853 2869 2914 2932 2936 2962 2968 2972 3000 3011 3055 3092 3103", "to_the_nearest_spectators_Å": ["H8–H(l) 2.15", "H29–H(l) 2.19", "H17–H(l) 2.39"]}}, "notes": ["The two faces' tops are bound in unlike ways, so their difference includes a change of path.", "In RPBE the reactant lies above the free molecule at this structure, so barriers and rates from that state mean little there."], "doubts": ["Some of these results are doubtful; see the notes after them."], "notes_on_the_results": {"doubts": ["The top has a moment, but r²SCAN+rVV10 would make the whole slab a magnet. So that method ran without spin, and its energy includes rev-vdW-DF2's change with spin, of -0.02 eV."]}, "run_times": ["a search for a fragment's layers with the learned potential PET-MAD (137 atoms): 1,607 s on 16 vCPUs (AMD EPYC).", "anneals by molecular dynamics, and relaxations with a learned potential, and not DFT (116 atoms): 69 s on one shared H100.", "relaxations with a learned potential, and not DFT (116 atoms): 1 s on one shared H100.", "rev-vdW-DF2 relaxation of a slab in our DFT code, 4 runs (116 atoms): 57 to 90 s each on 16 vCPUs (AMD EPYC).", "rev-vdW-DF2 single point on a slab in our DFT code, with a search for lower electronic states, 4 runs (116 to 147 atoms): 74 to 1,194 s each on 16 vCPUs (AMD EPYC).", "a search for a fragment's poses with the learned potential PET-MAD (131 atoms): 1,600 s on 16 vCPUs (AMD EPYC).", "a search for a step's saddles with the learned potential PET-MAD, 2 runs (131 to 147 atoms): 7,270 to 10,522 s each on 16 vCPUs (Intel Xeon).", "a search for a fragment's poses among spectators with the learned potential PET-MAD (147 atoms): 482 s on 16 vCPUs (AMD EPYC).", "rev-vdW-DF2 search for a saddle and its ends in our DFT code, with the learned potential PET-MAD choosing the steps (147 atoms): 3,214 s on 16 vCPUs (AMD EPYC).", "r²SCAN+rVV10 single point on a slab in our DFT code, with a search for lower electronic states, 2 runs (116 to 147 atoms): 533 to 596 s each on 16 vCPUs (AMD EPYC, Intel Xeon).", "optB88-vdW single point on a slab in our DFT code, with a search for lower electronic states (116 atoms): 119 s on 16 vCPUs (AMD EPYC).", "RPBE single point on a slab in our DFT code, with a search for lower electronic states (116 atoms): 121 s on 16 vCPUs (AMD EPYC).", "rev-vdW-DF2 single point on a slab in our DFT code, with a search for lower electronic states (147 atoms): 1,062 s on 32 vCPUs (Intel Xeon).", "optB88-vdW single point on a slab in our DFT code, with a search for lower electronic states (147 atoms): 1,056 s on 32 vCPUs (Intel Xeon).", "RPBE single point on a slab in our DFT code, with a search for lower electronic states (147 atoms): 504 s on 32 vCPUs (Intel Xeon).", "rev-vdW-DF2 force constants of an adsorbate by finite differences in our DFT code, 6 runs (147 atoms): 2,040 to 3,263 s each on 16 vCPUs (AMD EPYC, Intel Xeon)."]}